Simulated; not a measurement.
{"formula": "BaAgRhF6", "space_group": "P312", "property": "band gap", "method": {"name": "HSE06, without phonons or spin–orbit coupling, but for the values that name the coupling", "program": "dft"}, "notes": ["If this gap lies between the filled and the empty d levels of Rh, excitations within that shell can absorb light far below it.", "HSE06's band edges were sought on its k-mesh, at points where the ground state's bands lie at or near their edges, and where its own levels pointed to a narrower gap. So a place that symmetry doesn't fix is usually taken from those bands, and is only rough.", "Coordinates of k are in the reciprocal axes of the conventional cell."], "values": {"band_gap_eV": 4.41, "gap_type": "direct", "valence_top_at": "near k = (0.33, 0.33, 0.05)", "conduction_bottom_at": "near k = (0.33, 0.33, 0.05)", "least_direct_gap_eV": 4.41, "band_gap_with_spin_orbit_eV": 4.34}, "structure": {"cell": {"a": 5.883, "c": 5.257}, "sites": [["Ag", "1a", 0, 0, 0], ["Ba", "1d", "1/3", "2/3", 0.5], ["Rh", "1e", "2/3", "1/3", 0], ["F", "6l", 0.389, 0.0548, 0.7859]], "relaxed_in": "r²SCAN", "starting_structure": "a calculated one from the Alexandria database"}, "ground_state": {"method": "r²SCAN", "program": "dft", "energy_above_hull_meV_per_atom": 59, "band_gap_eV": 2.59, "magnetic_order": "none"}, "notes_on_the_results": {"notes": ["The valence bands are as high at M, to within 0.01 eV.", "The gap with spin–orbit coupling is HSE06's, less the 0.07 eV that the coupling takes from the gap in r²SCAN on this structure."], "on_the_method": {"known_error": "In our tests on 13 compounds of Ru, Rh or Os without moments, to which it gave under 2.3 eV, HSE06's gap was always wider than the measured one, by 0.35 eV on average."}}, "run_times": {"this_property": ["HSE06 single point with band energies (9 atoms, 80 k-points, bands at 4 k-points): 28 s on 16 vCPUs (AMD EPYC).", "r²SCAN+SOC single point with band energies (9 atoms, 80 k-points, with a search for the band edges over many further k-points): 18 s on 16 vCPUs (AMD EPYC).", "Together these used 12 vCPU-minutes.", "Of these, the runs added for a study of the band edges with spin–orbit coupling (methods run: r²SCAN+SOC) used 4.8 vCPU-minutes.", "A calculation may also rest on runs that weren't added for it."]}}